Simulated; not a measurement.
{"formula": "YSi2", "space_group": "P6/mmm", "property": "dilute substitutional solute", "of": {"solute": "Ni"}, "method": {"name": "r²SCAN supercell, relaxed in a fixed cell and corrected for its strain", "program": "dft", "known_error": "In pure non-magnetic metals, plain r²SCAN missed 22 measured heats of solution by 0.13 eV on average and up to 0.5, 32 changes of volume by 0.6 Å³ and up to 3.8, with transition metals' the worst, and 18 bindings with a vacancy by 0.07 eV and up to 0.2, and all three heats at saturation were 0.3 to 0.7 eV too high; no compound was checked."}, "notes": ["One atom of Ni took the place of one of Si or Y in a supercell of 48 atoms that repeats every 10.7 Å, and the atoms were relaxed in the fixed cell. Each of two unlike sites was calculated.", "No site between the atoms was calculated. Each relaxation kept its starting symmetry, so a lower form with less would have been missed. Zero-point motion and the entropy of vibrations are left out.", "The remaining notes are on the crystal's structure and ground state.", "A real form can lie above another if it is made at high pressure or temperature. DFT can also misrank two forms, as r²SCAN puts rutile above anatase, and hcp Co above bcc."], "structure": {"cell": {"a": 4.066, "c": 4.002}, "sites": [["Y", "1a", 0, 0, 0], ["Si", "2d", "1/3", "2/3", 0.5]], "relaxed_in": "r²SCAN", "starting_structure": "a calculated one from the Materials Project"}, "values": {"replaces": "Si", "heat_of_solution_from_its_element_eV": -2.34, "chemical_potential_of_the_replaced_atom_for_that_heat_from_its_element_eV": 0.0, "heat_of_solution_at_saturation_eV": -0.72, "change_of_volume_Å3_per_solute_atom": -7.8}, "ground_state": {"method": "r²SCAN", "program": "dft", "energy_above_hull_meV_per_atom": 96, "magnetic_order": "none"}, "notes_on_the_results": {"notes": ["Its heat of solution on Si is −2.34 eV, counted from ferromagnetic fcc Ni (space group Fm-3m), so dissolving it gives off heat. That is for the growth of the host that favours the solute most, with a chemical potential, counted from the element at 0 K, of 0.00 eV for Si, in equilibrium with solid Y₃Si₅ from our own calculations. It would be 2.66 eV on Y, in the growth that favours each. At saturation the heat on Si is −0.72 eV, with chemical potentials, counted from the elements at 0 K, of −1.62 eV for Ni and 0.00 eV for Si, in equilibrium with solid Y₃Si₅ from our own calculations and solid YNiSi₃ from the Materials Project. That heat depends on how stable solid Y₃Si₅ really is, for which only a predicted structure was used. With little or no cost even then, it may dissolve far beyond the dilute limit, or form a compound that isn't listed. The host lies 96 meV per atom above its competing phases, which set the chemical potentials. Its own atoms' are on average that much higher, and one element's may be several times that, which would shift the heats.", "Relaxing moves the nearest atoms: 3 Si by 0.13 Å inwards on average. By the cell's stress and the host's bulk modulus, each atom of Ni would shrink the crystal by 7.8 Å³, or 41% of a mean atom's volume. For the fixed cell's strain, 0.01 eV has been taken off its energy there. The Ni has next to no moment.", "The remaining notes are on the crystal's structure and ground state.", "Another structure of this formula, one from the Materials Project in space group I4_1/amd, lies 17 meV per atom below the crystal."]}, "run_times": {"this_property": ["Choice of a supercell: 3 s on 16 vCPUs (AMD EPYC).", "r²SCAN single point, 3 runs (3 atoms, 3,072 k-points): 8 to 15 s each on 4 vCPUs (AMD EPYC), summing to 38 s.", "r²SCAN single point, 4 runs (48 atoms): from 29 s (16 k-points, spin-polarised) to 86 s (192 k-points) on 16 vCPUs (AMD EPYC), summing to 3.7 min.", "r²SCAN relaxation in a fixed cell, 8 runs (48 atoms, 16 k-points): from 20 s (4 steps) to 75 s (spin-polarised, 7 steps) on 16 vCPUs (AMD EPYC), summing to 5.4 min.", "Together these used 2.5 vCPU-hours.", "Its runs, timed or not, include those on the perfect crystal, but not any shared ones behind its elements' energies and its competing phases."]}}